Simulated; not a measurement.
{"formula": "Co5CuGa4", "space_group": "P4/mmm", "property": "relaxed structure and formation energy", "method": {"name": "r²SCAN", "program": "dft", "known_error": "On magnetic metals in our tests, it missed measured formation enthalpies by 0.08 eV per atom and volumes by 2% on average. Its competing phases and elements may have used any of our builds. Put on one zero, their energies agreed within 0.13 meV per atom in nine of ten, but about one magnetic run in fifty ended in another state."}, "notes": ["A learned potential took the relaxation's first steps, and DFT finished it. No distortion of lower symmetry was looked for, except any that an order of spins or orbitals brings, so the crystal may be unstable against one.", "The hull is built from a list of measured and predicted phases of these elements, in the same method. Most of those were relaxed by a learned potential and then loosely by DFT, which in a few left the potential's cell as it was.", "In our tests the cohesive energies of 22 transition metals missed by 0.4 eV per atom on average, and a compound carries its elements' errors in proportion.", "The states at the Fermi level are averaged over about 0.1 eV.", "A label such as Co1 counts that element's sites, in the structure's order.", "The formation energy is relative to ferromagnetic fcc Co (lower in r²SCAN than its usual form), fcc Cu and α-Ga.", "Our list of phases has no other structure of this formula, so none was compared.", "r²SCAN puts the magnetic metals Cr, Fe and Co too low in energy beside many of their compounds, so one that has been made can seem unstable, most of all where that element is among its competing phases. In our tests, the formation energies of CoSb, Co₂P, Zr₂Co, HfCo₂, FeGe, FeSi and Cr₃Si lay about 0.1 to 0.2 eV per atom above measured ones, but those of Pt's alloys with Cr or Fe (CrPt₃, FePt, FePt₃ and Fe₃Pt) lay about as far below.", "r²SCAN can give a metal moments that are too large, or that the real one lacks, and can choose the wrong order."], "structure": {"cell": {"a": 2.865, "c": 14.292}, "sites": [["Co", "1a", 0, 0, 0], ["Co", "2g", 0, 0, 0.1976], ["Co", "2g", 0, 0, 0.4001], ["Cu", "1d", 0.5, 0.5, 0.5], ["Ga", "2h", 0.5, 0.5, 0.0989], ["Ga", "2h", 0.5, 0.5, 0.2957]], "relaxed_in": "r²SCAN", "before_relaxation": {"source": "a calculated one from the Alexandria database", "space_group": "P4/mmm", "cell": {"a": 2.885, "c": 14.238}, "sites": [["Co", "1a", 0, 0, 0], ["Co", "2g", 0, 0, 0.2006], ["Co", "2g", 0, 0, 0.4005], ["Cu", "1d", 0.5, 0.5, 0.5], ["Ga", "2h", 0.5, 0.5, 0.1015], ["Ga", "2h", 0.5, 0.5, 0.3056]]}}, "values": {"formation_energy_eV_per_atom": -0.085, "energy_above_hull_meV_per_atom": 67, "cohesive_energy_eV_per_atom": 3.97, "band_gap_eV": 0.0, "states_at_fermi_level_per_eV_per_atom": 0.28, "unenhanced_sommerfeld_coefficient_mJ_per_K2_per_mol_of_atoms": 0.67, "density_g_per_cm3": 9.02, "volume_Å3_per_atom": 11.73, "magnetic_order": "antiferromagnetic", "kind_of_order_is_decided_in_this_method": true, "net_moment_μB_per_formula_unit": 0.0, "dimensions_of_bonding": 3, "is_polar": false, "nearest_neighbours_Å": {"Co–Ga": 2.46, "Co–Cu": 2.48}, "neighbours": {"Co1": "8 Ga at 2.47 Å and 6 Co (2 at 2.82 and 4 at 2.86 Å)", "Co2": "8 Ga (4 at 2.46 and 4 at 2.47 Å) and 6 Co (1 at 2.82, 4 at 2.86 and 1 at 2.89 Å)", "Co3": "4 Cu at 2.48 Å, 4 Ga at 2.52 Å and 6 Co (5 at 2.86 and 1 at 2.89 Å)", "Cu": "8 Co at 2.48 Å, 4 Cu at 2.86 Å and 2 Ga at 2.92 Å", "Ga1": "8 Co at 2.47 Å and 6 Ga (1 at 2.81, 1 at 2.83 and 4 at 2.86 Å)", "Ga2": "8 Co (4 at 2.46 and 4 at 2.52 Å), 5 Ga (1 at 2.81 and 4 at 2.86 Å) and 1 Cu at 2.92 Å"}, "lowest_mixture_of_other_formulas": [{"formula": "CoGa", "space_group": "Pm-3m", "share_of_atoms": 0.76, "formation_energy_eV_per_atom": -0.189, "structure_is_from": "the Materials Project"}, {"formula": "Cu5Ga", "space_group": "P-62m", "share_of_atoms": 0.12, "formation_energy_eV_per_atom": -0.075, "structure_is_by_analogy": true}, {"formula": "Co", "share_of_atoms": 0.12}], "energy_above_that_mixture_meV_per_atom": 67}, "notes_on_the_results": {"notes": ["Its electrons could fill whole bands, but these overlap the next by at least 1.54 eV."]}, "run_times": {"relaxation_and_ground_state": ["The learned potential PET-OMat, first guess at the structure, which DFT may not use (10 atoms): 8 s on 4 vCPUs (AMD EPYC).", "r²SCAN single point, 5 runs (spin-polarised): from 2.3 min to 17 min (both of those: 20 atoms, 144 k-points, light settings) on 4 vCPUs (Intel Xeon), summing to 35 min.", "r²SCAN single point, 2 runs (20 atoms, 144 k-points, spin-polarised, light settings): 2.9 to 3.5 min each on 16 vCPUs (Intel Xeon).", "r²SCAN relaxation, 8 runs (spin-polarised): from 17 s (10 atoms, 324 k-points, 5 steps) to 95 s (20 atoms, 392 k-points, 4 steps) on 16 vCPUs, summing to 5.5 min.", "r²SCAN single point, 26 runs: from 20 s (10 atoms, 288 k-points, light settings) to 2.6 min (10 atoms, 784 k-points, spin-polarised) on 4 vCPUs (Intel Xeon), summing to 26 min.", "r²SCAN single point, 13 runs (spin-polarised): from 16 s (20 atoms, 144 k-points, light settings) to 86 s (20 atoms, 392 k-points) on 16 vCPUs, summing to 7.0 min.", "r²SCAN single point, with its SCF unconverged, 2 runs (20 atoms, 144 k-points, spin-polarised, light settings): 5.0 to 7.8 min each on 4 vCPUs (Intel Xeon).", "r²SCAN single point with band energies (20 atoms, 392 k-points, bands at 126 k-points, spin-polarised): 53 s on 16 vCPUs (Intel Xeon).", "Together these used 10 vCPU-hours."]}}